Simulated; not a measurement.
{"formula": "CaV2O4", "space_group": "P2_1/c", "property": "lattice thermal conductivity", "of": {"temperature_K": 600}, "method": {"name": "the phonons' Boltzmann equation with three-phonon, four-phonon and isotope scattering but none by spins, and wave-like tunnelling between branches, on forces from r²SCAN+U", "program": "The DFT code, phono3py 4.13 and FourPhonon 1.3, with our own scripts for the force constants", "known_error": "Our test against measurement left out runs that failed such a check."}, "notes": ["The forces are those of the antiferromagnetic state that was calculated, at 0 K. Heat that the spins carry is left out, and so is their scattering of phonons. That scattering would lower the lattice's part, above all where the spins are disordered. In our test at 300 K, MnF₂, MnO and MnTe, and NiO and Fe₂O₃ with a U, came out at 0.7 to 1.4 times their measured conductivities, but Cr₂O₃ at 3.4 times.", "An element's sites are numbered in the order in which the structure lists them.", "Wavevectors q are in the reciprocal axes of the conventional cell.", "The remaining notes are on the crystal's structure and ground state.", "In our tests on oxides, the gap in r²SCAN with a U missed measured ones by 0.5 eV on average, and was about as often too wide as too narrow.", "r²SCAN+U can choose the wrong magnetic order, or give one to a crystal that really has none.", "With a U, an order of the d orbitals can distort a crystal far more than it really does."], "caution": "Some of these results are doubtful; see the notes after them.", "values": {"conductivity_W_per_m_K": null}, "structure": {"cell": {"a": 3.022, "b": 10.664, "c": 9.205, "beta": 90.95}, "sites": [["Ca", "4e", 0.2388, 0.154, 0.2455], ["V", "4e", 0.2512, 0.1124, 0.5673], ["V", "4e", 0.2543, 0.6042, 0.5803], ["O", "4e", 0.223, 0.2185, 0.9788], ["O", "4e", 0.2495, 0.5722, 0.0807], ["O", "4e", 0.2604, 0.5254, 0.3821], ["O", "4e", 0.2699, 0.6632, 0.7897]], "relaxed_in": "r²SCAN+U (U = 1 eV on V)", "starting_structure": "a measured one from the Crystallography Open Database"}, "ground_state": {"method": "r²SCAN+U", "program": "dft", "energy_above_hull_meV_per_atom": 0, "magnetic_order": "antiferromagnetic"}, "notes_on_the_results": {"notes": ["The conductivity isn't settled, since the fitted force constants miss the cubic forces by 27.0%, where the limit is 25%. That is a failure of the fit, which in a magnet or a metal can come of the electrons changing their state as the atoms move.", "The solution itself came to 5.43 W/(m K), as a mean over directions. That and the figures below may be far off, and count as no values. The force constants were fitted to the forces in 36 randomly displaced supercells, with Born charges found by perturbation theory with PBEsol+U, on the crystal as relaxed in that, with a U of 2.4 eV on V.", "By direction, the solution came to 7.58 W/(m K) along a, 4.23 along b and 4.47 along c.", "The heat capacity is 3.64 MJ/(m³ K). In displacements as large as classical thermal motion's, the cubic forces are 21% of the harmonic ones. The strongest bonds set that figure, which says little of a loosely held atom. Over all the modes, most of which carry little heat, the phonons' widths are on average 2.5% of their frequencies. Four-phonon collisions make 6% of the scattering of those that carry the heat.", "Half of the heat is carried by phonons below 109 cm⁻¹, and nine tenths below 257, in a spectrum that reaches 679. Half is carried by free paths of over 14 nm, in modes that hold 0.94% of the heat capacity. Half is carried by phonons that are faster than 4.2 km/s, and half by those that live longer than 2.7 ps. These medians follow whichever modes still carry the heat, so more scattering can raise them.", "By frequency, in steps of 50 cm⁻¹ from zero, the shares of the heat are 10, 35, 23, 11, 10, 5 and 2%, with 4% above 350. By branch, counted from the lowest at each wavevector, the first 6 carry 19, 21, 14, 4, 9 and 2%, and the other 78 together 31%.", "These are the 8 modes with the largest shares of the heat on this mesh of 195 wavevectors, each with its number of equivalent wavevectors, its frequency, speed and lifetime, and their joint share: branch 3 at q = (1/13, 0, 0), ×2, 69 cm⁻¹, 8.0 km/s, 12 ps, 4.3%; branch 3 at q = (0, 0, 1/5), ×2, 59 cm⁻¹, 8.1 km/s, 8.9 ps, 2.5%; branch 2 at q = (1/13, 1/3, 0), ×4, 62 cm⁻¹, 4.6 km/s, 11 ps, 2.5%; branch 2 at q = (0, 0, 1/5), ×2, 34 cm⁻¹, 4.6 km/s, 22 ps, 2.0%; branch 5 at q = (0, 1/3, 1/5), ×4, 106 cm⁻¹, 6.8 km/s, 3.6 ps, 1.9%; branch 1 at q = (1/13, 0, 0), ×2, 40 cm⁻¹, 4.6 km/s, 15 ps, 1.8%; branch 1 at q = (0, 1/3, 0), ×2, 46 cm⁻¹, 4.3 km/s, 11 ps, 1.6%; branch 1 at q = (0, 0, 1/5), ×2, 33 cm⁻¹, 4.4 km/s, 18 ps, 1.6%. The modes nearest Γ also stand for the longer waves that the mesh misses, so their shares, and those of the lowest frequencies, depend on the mesh.", "It would be 6% higher without four-phonon scattering, the same with one isotope of each element, and 1% lower by relaxation times, which treat every collision as resisting the flow. Tunnelling between modes gives 15% of it, or 0.79 W/(m K), which is left out of the shares of the heat above. Our own correction for the longest sound waves, which phono3py's mesh samples poorly, gives 12% of the conductivity. In grains of 100 nm, whose walls scatter every phonon, it is 4.54 W/(m K), or 84% as much. Of the heat in those grains, tunnelling aside, half is carried below 124 cm⁻¹ and nine tenths below 271, and the lowest three branches carry 46%. With the bulk crystal's tunnelling, the conductivity within such a grain is 6.41 W/(m K) along a, 3.58 along b and 3.64 along c. Tunnelling isn't calculated again for the mean values without four-phonon scattering, with one isotope of each element and in grains, but is held at 0.79 W/(m K).", "By the fitted force constants, the lowest optical mode at Γ is 115 cm⁻¹, moving the atoms mostly along a, with 60% of its kinetic energy on V (60% on V1), 21% on O (16% on O2) and 19% on Ca; and the lowest mode of the waves that double the cell, at q = (0, 1/2, 0), is 68 cm⁻¹, with 50% of its kinetic energy on V (25% on V1 and 25% on V2), 30% on O and 20% on Ca.", "A separate calculation of its harmonic spectrum, by frozen waves, found no imaginary mode at its own wavevectors.", "The remaining notes are on the crystal's structure and ground state.", "The crystal's relaxation began in space group Pnma with 28 atoms in the primitive cell, and didn't keep that symmetry."]}, "run_times": {"this_property": ["Drawing of randomly displaced supercells: 6 s on 4 vCPUs (Intel Xeon).", "r²SCAN+U single point, 36 runs (spin-polarised): from 5.0 min (168 atoms, 2×2×2 k-mesh) to 20 min (280 atoms, 4 k-points) on 16 vCPUs (AMD EPYC), summing to 6.2 h.", "r²SCAN+U single point, 4 runs (280 atoms, spin-polarised): from 12 min (6 k-points) to 27 min (9 k-points) on 32 vCPUs (AMD EPYC), summing to 77 min.", "PBEsol+U single point, 3 runs (56 atoms, spin-polarised): from 16 s (20 k-points) to 43 s (72 k-points) on 16 vCPUs (AMD EPYC), summing to 89 s.", "PBEsol+U search for the lowest filling of the orbitals (56 atoms, 4 k-points, spin-polarised, light settings): 3.2 min on 16 vCPUs (AMD EPYC).", "PBEsol+U relaxation (56 atoms, 20 k-points, spin-polarised, 8 steps): 47 s on 16 vCPUs (AMD EPYC).", "PBEsol+U single point with band energies, 3 runs (56 atoms, 72 k-points, spin-polarised): from 78 s (bands at 31 k-points) to 1.9 min (bands at 70 k-points) on 16 vCPUs (AMD EPYC), summing to 4.6 min.", "PBEsol+U DFPT permittivity and Born charges with their ground state (56 atoms, 45 k-points, 96-point k-mesh for the field's response in a reduced basis, spin-polarised): 20 min on 32 vCPUs (AMD EPYC).", "phono3py and FourPhonon, phonon Boltzmann transport with three-phonon scattering and randomly sampled four-phonon processes, after a fit of force constants to given forces (28 atoms, 195 three-phonon q-points): 11 min on 16 vCPUs (AMD EPYC).", "Together these used 157 vCPU-hours."]}}